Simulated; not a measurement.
{"property": "energy of a planar fault", "host": "ZnO", "host_structure": "wurtzite", "fault": "inversion domain boundary of the type IDB* on (1 0 -1 0)", "series": ["The inversion domain boundary of the type IDB* on (1 0 -1 0) in wurtzite crystals", "Planar faults in wurtzite ZnO"], "definition": "The energy is the excess over the perfect crystal, for each unit of the fault's area. The two elements change places across the boundary, and one side is shifted by c/2, so that as built no like atoms bond.", "method": "r²SCAN, with plane waves and PAW, in a periodic cell of 88 atoms with no vacuum, and two boundaries in its 62 Å. The learned potential PET-MAD relaxed 4 shaken starts, and 4 in cells doubled in the plane. r²SCAN relaxed the ideal structure, the potential's lowest and a shake of the best, with the atoms and the cell's third vector free. No atom was added or removed. The plane waves faded out smoothly about a cutoff of 540 eV, with Gaussian smearing of 0.01 eV, and energies are taken to zero width. It was relaxed on 8×5×1 k-points, and its energy is on 14×9×1. The DFT code's search for lower electronic states ran on each final structure, and included magnetic ones. HSE06, PBEsol and LDA repeated it as single points on r²SCAN's structures, at 510, 510 and 510 eV. The structures were scaled by 0.999 for PBEsol and 0.986 for LDA, which brings the pure host to that functional's own volume. HSE06 took the coarser mesh, and its energies add r²SCAN's change from that to the finer one. TASK gave band edges alone. There is no spin–orbit coupling, and no vibration or temperature. Neighbours are listed out to 2.40 Å, or to 1.22 times the nearest one's distance if that is more.", "known_errors": "Boundaries of this sort haven't been checked against measurements. Cells half as long again moved 14 faults' energies by 1.2 mJ/m² (0.5%) on average, and at most by 9 (2.5%). A search with about three times the starts changed none of 19 boundaries drawn at random.", "fault_energy_mJ_per_m2": {"r2SCAN": 167, "HSE06": 151, "PBEsol": 163, "LDA": 189}, "agreement": "The methods agree on the sign. They span 38, or 23% of their mean size.", "band_edges": {"about": "These are one-electron levels of the repeated cell, with no exciton. Each shift is from the perfect crystal's edge, aligned by the atoms' potentials midway between faults, and a narrowing over the gap means that the bands overlap. r²SCAN looked for the edges at the crystal's valleys and along lines of the plane's zone, and the other functionals took its best k-points, which are in the cell's first two reciprocal vectors. A share is a level's within 4 Å of a fault's middle, where 27% of the atoms lie. A level that the fault binds weakly or repels depends on the faults' spacing. A shift away from the gap comes from the repetition, and a lone fault has none. Against 12 measured falls of an exciton's energy at stacking faults, HSE06's narrowing had a median error of 23% (0.03 eV). It was within 15% for six of seven faults in 4H-SiC and 78% too large for the (4,1) fault, and 31 to 52% too small in GaN, ZnO and GaAs. Other boundaries' levels weren't checked. Cells half as long again moved five narrowings by 0.02 eV (14%) on average, and more than doubled 3C-SiC's, which is polar.", "HSE06": {"perfect_gap_eV": 2.544, "narrowing_eV": 0.006, "last_filled_level": {"shift_eV": 0.018, "share_near_a_fault": 0.47, "k_in_the_plane": [0.0, 0.0]}, "first_empty_level": {"shift_eV": 0.013, "share_near_a_fault": 0.26, "k_in_the_plane": [0.0, 0.0]}}, "r2SCAN": {"perfect_gap_eV": 1.259, "narrowing_eV": 0.011, "last_filled_level": {"shift_eV": 0.023, "share_near_a_fault": 0.52, "k_in_the_plane": [0.0, 0.0]}, "first_empty_level": {"shift_eV": 0.012, "share_near_a_fault": 0.26, "k_in_the_plane": [0.0, 0.0]}}, "TASK": {"perfect_gap_eV": 2.234, "narrowing_eV": 0.011, "last_filled_level": {"shift_eV": 0.026, "share_near_a_fault": 0.55, "k_in_the_plane": [0.0, 0.0]}, "first_empty_level": {"shift_eV": 0.015, "share_near_a_fault": 0.24, "k_in_the_plane": [0.0, 0.0]}}, "agreement_on_the_narrowing": "A method is within 0.01 of zero, so the sign is unsure. They span 0.005, or 54% of their mean size."}, "at_the_fault_r2SCAN": {"energy_for_each_cell_of_the_plane_meV": 176.1, "area_of_that_cell_ang2": 16.86, "on_the_coarser_mesh_mJ_per_m2": 167, "expansion_along_the_normal_ang": 0.059, "nearest_inequivalent_atoms": [{"element": "Zn", "height_ang": -4.7, "neighbours_ang": "3 O at 1.970, 1 O at 1.979", "bader_charge_e": 1.29}, {"element": "O", "height_ang": -4.7, "neighbours_ang": "3 Zn at 1.970, 1 Zn at 1.979", "bader_charge_e": -1.29}, {"element": "Zn", "height_ang": -3.77, "neighbours_ang": "2 O at 1.969, 2 O at 1.976", "bader_charge_e": 1.29}, {"element": "O", "height_ang": -3.77, "neighbours_ang": "2 Zn at 1.969, 2 Zn at 1.977", "bader_charge_e": -1.29}, {"element": "O", "height_ang": -1.9, "neighbours_ang": "2 Zn at 1.951, 1 Zn at 1.976, 1 Zn at 1.981", "bader_charge_e": -1.29}, {"element": "Zn", "height_ang": -1.89, "neighbours_ang": "2 O at 1.952, 2 O at 1.980", "bader_charge_e": 1.3}, {"element": "Zn", "height_ang": -0.99, "neighbours_ang": "2 O at 1.951, 1 O at 1.969, 1 O at 2.029", "bader_charge_e": 1.29}, {"element": "O", "height_ang": -0.98, "neighbours_ang": "2 Zn at 1.952, 1 Zn at 1.969, 1 Zn at 2.029", "bader_charge_e": -1.3}]}, "starts_on_the_coarser_mesh_r2SCAN": [{"start": "the ideal structure", "atoms": 88, "energy_mJ_per_m2": 167, "sideways_move_from_the_ideal_ang": 0.06, "ended": "as the one given"}, {"start": "the potential's lowest", "atoms": 88, "energy_mJ_per_m2": 167, "sideways_move_from_the_ideal_ang": 0.06}, {"start": "a shake of the best", "atoms": 88, "energy_mJ_per_m2": 167, "sideways_move_from_the_ideal_ang": 0.06}], "perfect_crystal_r2SCAN": {"space_group": "P6_3mc (186)", "unstrained_cell_to_which_the_indices_refer": {"a_ang": 3.236, "b_ang": 3.236, "c_ang": 5.212, "alpha": 90.0, "beta": 90.0, "gamma": 120.0}, "bulk_modulus_at_fixed_shape_and_sites_GPa": 150, "unstrained_gap_eV": 1.26, "atoms": [{"element": "Zn", "neighbours_ang": "3 O at 1.971, 1 O at 1.979", "bader_charge_e": 1.29}, {"element": "O", "neighbours_ang": "3 Zn at 1.971, 1 Zn at 1.979", "bader_charge_e": -1.29}]}, "structure_r2SCAN": {"space_group": "Pnnm (58)", "cell_ang": [[3.236, 0.0, 0.0], [0.0, 5.212, 0.0], [0.0, 0.0, 61.764]], "atoms_ang": ["Zn 0.000 -0.025 0.873", "O 0.000 3.208 0.873", "Zn 1.618 2.580 1.807", "O 1.618 0.602 1.807", "Zn 1.618 -0.025 3.675", "O 1.618 3.208 3.675", "Zn 0.000 2.580 4.608", "O 0.000 0.602 4.609", "Zn 0.000 -0.025 6.477", "O 0.000 3.208 6.477", "Zn 1.618 2.580 7.409", "O 1.618 0.601 7.411", "Zn 1.618 -0.024 9.281", "O 1.618 3.208 9.278", "Zn 0.000 2.577 10.205", "O 0.000 0.602 10.213", "Zn 0.000 -0.016 12.092", "O 0.000 3.214 12.075", "Zn 1.618 2.617 12.987", "O 1.618 0.588 13.001", "O 1.618 2.659 14.956", "Zn 1.618 0.629 14.970", "O 0.000 0.032 15.883", "Zn 0.000 3.263 15.865", "O 0.000 2.645 17.744", "Zn 0.000 0.670 17.752", "O 1.618 0.039 18.679", "Zn 1.618 3.271 18.676", "O 1.618 2.645 20.546", "Zn 1.618 0.667 20.548", "O 0.000 0.039 21.481", "Zn 0.000 3.272 21.480", "O 0.000 2.645 23.348", "Zn 0.000 0.667 23.349", "O 1.618 0.039 24.282", "Zn 1.618 3.272 24.282", "O 1.618 2.645 26.150", "Zn 1.618 0.667 26.150", "O 0.000 0.039 27.084", "Zn 0.000 3.272 27.085", "O 0.000 2.645 28.953", "Zn 0.000 0.666 28.952", "O 1.618 0.039 29.886", "Zn 1.618 3.272 29.887", "O 1.618 2.645 31.755", "Zn 1.618 0.666 31.755", "O 0.000 0.039 32.689", "Zn 0.000 3.272 32.689", "O 0.000 2.645 34.557", "Zn 0.000 0.666 34.557", "O 1.618 0.039 35.491", "Zn 1.618 3.273 35.491", "O 1.618 2.645 37.359", "Zn 1.618 0.666 37.359", "O 0.000 0.040 38.294", "Zn 0.000 3.273 38.291", "O 0.000 2.645 40.160", "Zn 0.000 0.665 40.163", "O 1.618 0.039 41.095", "Zn 1.618 3.276 41.087", "O 1.618 2.638 42.957", "Zn 1.618 0.657 42.974", "O 0.000 0.053 43.883", "Zn 0.000 3.235 43.869", "Zn 0.000 0.012 45.852", "O 0.000 3.194 45.838", "Zn 1.618 2.590 46.747", "O 1.618 0.609 46.765", "Zn 1.618 -0.029 48.634", "O 1.618 3.208 48.626", "Zn 0.000 2.582 49.558", "O 0.000 0.602 49.561", "Zn 0.000 -0.026 51.430", "O 0.000 3.207 51.428", "Zn 1.618 2.581 52.362", "O 1.618 0.602 52.363", "Zn 1.618 -0.026 54.231", "O 1.618 3.207 54.230", "Zn 0.000 2.580 55.164", "O 0.000 0.602 55.164", "Zn 0.000 -0.025 57.032", "O 0.000 3.208 57.032", "Zn 1.618 2.580 57.967", "O 1.618 0.602 57.966", "Zn 1.618 -0.025 59.834", "O 1.618 3.208 59.835", "Zn 0.000 2.580 60.769", "O 0.000 0.602 60.768"]}, "run_times": ["r²SCAN relaxation of the perfect crystal, in the DFT code (4 atoms): 13 s on 8 vCPUs (AMD EPYC).", "a search of a boundary's structures on the learned potential PET-MAD (88 atoms): 73 s on 16 vCPUs (AMD EPYC).", "r²SCAN relaxation of a fault, with single points of it and of the perfect crystal, in the DFT code (88 atoms): 1,160 s on 16 vCPUs (AMD EPYC).", "HSE06 single points on r²SCAN's structures, in the DFT code (88 atoms): 1,769 s on 32 vCPUs (AMD EPYC).", "PBEsol search for the perfect crystal's volume, in the DFT code (4 atoms): 4 s on 8 vCPUs (AMD EPYC).", "PBEsol single points on r²SCAN's structures, in the DFT code, 2 runs (88 atoms): 148 to 169 s each on 16 vCPUs (AMD EPYC, Intel Xeon).", "LDA search for the perfect crystal's volume, in the DFT code (4 atoms): 6 s on 8 vCPUs (AMD EPYC).", "LDA single points on r²SCAN's structures, in the DFT code (88 atoms): 153 s on 32 vCPUs (AMD EPYC 9755).", "LDA single points on r²SCAN's structures, in the DFT code (88 atoms): 120 s on 16 vCPUs (AMD EPYC 9R45).", "TASK single points on r²SCAN's structures, in the DFT code, 2 runs (88 atoms): 564 to 676 s each on 16 vCPUs (Intel Xeon)."]}